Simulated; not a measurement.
{"formula": "BaSrAg", "space_group": "C2/m", "property": "relaxed structure and formation energy", "method": {"name": "r²SCAN", "program": "dft", "known_error": "On layered and molecular crystals in our tests, it missed measured formation enthalpies by 0.09 eV per atom on average, and without dispersion forces made volumes 4% too large. Its competing phases and elements may have used any of our builds. Put on one zero, their energies agreed within 0.13 meV per atom in nine of ten, but about one magnetic run in fifty ended in another state."}, "notes": ["A learned potential took the relaxation's first steps, and DFT finished it. No distortion of lower symmetry was looked for, except any that an order of spins or orbitals brings, so the crystal may be unstable against one.", "In our tests the cohesive energies of 22 transition metals missed by 0.4 eV per atom on average, and a compound carries its elements' errors in proportion.", "The states at the Fermi level are averaged over about 0.1 eV."], "caution": "Some of these results are doubtful; see the notes after them.", "values": {"formation_energy_eV_per_atom": null, "cohesive_energy_eV_per_atom": 2.42, "band_gap_eV": 0.0, "states_at_fermi_level_per_eV_per_atom": 0.83, "unenhanced_sommerfeld_coefficient_mJ_per_K2_per_mol_of_atoms": 1.95, "density_g_per_cm3": 4.26, "volume_Å3_per_atom": 43.22, "magnetic_order": "antiferromagnetic", "kind_of_order_is_decided_in_this_method": null, "net_moment_μB_per_formula_unit": 0.0, "dimensions_of_bonding": 2, "is_polar": false, "nearest_neighbours_Å": {"Ag–Ag": 3.09, "Sr–Ag": 3.35, "Ba–Ag": 3.45}, "neighbours": {"Ba": "4 Ag (2 at 3.45 and 2 at 3.46 Å), 3 Sr (1 at 4.17 and 2 at 4.37 Å) and 1 Ba at 4.24 Å", "Sr": "3 Ag (2 at 3.35 and 1 at 3.43 Å), 2 Sr at 4.06 Å and 3 Ba (1 at 4.17 and 2 at 4.37 Å)", "Ag": "1 Ag at 3.09 Å, 3 Sr (2 at 3.35 and 1 at 3.43 Å) and 4 Ba (2 at 3.45 and 2 at 3.46 Å)"}, "energy_above_hull_meV_per_atom": null}, "structure": {"cell": {"a": 14.908, "b": 4.5, "c": 9.743, "beta": 127.47}, "sites": [["Ba", "4i", 0.081, 0, 0.3814], ["Sr", "4i", 0.3226, 0, 0.9182], ["Ag", "4i", 0.3838, 0, 0.3195]], "relaxed_in": "r²SCAN", "before_relaxation": {"source": "a calculated one from the Alexandria database", "space_group": "C2/m", "cell": {"a": 14.489, "b": 4.576, "c": 9.657, "beta": 126.15}, "sites": [["Ba", "4i", 0.0782, 0, 0.3702], ["Sr", "4i", 0.3223, 0, 0.9166], ["Ag", "4i", 0.3789, 0, 0.3214]]}}, "notes_on_the_results": {"notes": ["The energy above the hull has no value, since the competing phases weren't searched for spins that no one atom holds, which could lower them too. Nor were the elements, so the formation energy, which such spins could change by much of its size, has no value either.", "The strongest bonds, judged by their lengths, form layers, and the shortest contact between those is Sr–Sr at 4.50 Å.", "The spin density's absolute value adds up to 0.66 μB per formula unit, and the moments within atomic spheres, without their signs, to 0.03. Before it's relaxed, this state lies 4.1 meV per atom below the one without spin, and 4.3 on a finer k-mesh. Another pattern of the spins is too close in energy to rank, so the pattern is in doubt, and with it the bands near the Fermi level. DFT often gives a metal weak moments that the real one lacks, so this one's may not be real.", "The Sr–Sr contact of 4.50 Å isn't counted as a bond, but is at most 5% longer than the bonds in Sr metal, so the crystal's bonding may well be three-dimensional after all."]}, "run_times": {"relaxation_and_ground_state": ["The learned potential PET-MAD, first guess at the structure, which DFT may not use (6 atoms): 12 s on 4 vCPUs (AMD EPYC).", "r²SCAN single point, 8 runs (6 atoms): from 10 s (135 k-points, light settings) to 49 s (135 k-points, spin-polarised, light settings) on 4 vCPUs, summing to 3.2 min.", "r²SCAN single point, 4 runs (12 atoms, spin-polarised, light settings): from 19 s (80 k-points) to 63 s (72 k-points) on 16 vCPUs (AMD EPYC), summing to 2.6 min.", "r²SCAN relaxation, 2 runs (6 atoms): 18 s (375 k-points, 6 steps) and 40 s (160 k-points, spin-polarised, 7 steps) on 16 vCPUs (AMD EPYC).", "r²SCAN single point, 24 runs: from 33 s (6 atoms, 80 k-points, light settings) to 11 min (12 atoms, 225 k-points, spin-polarised) on 4 vCPUs (Intel Xeon), summing to 54 min.", "r²SCAN single point (12 atoms, 576 k-points, spin-polarised): 8.2 min on 16 vCPUs (Intel Xeon).", "r²SCAN relaxation (12 atoms, 240 k-points, spin-polarised, 5 steps): 82 s on 16 vCPUs (Intel Xeon).", "r²SCAN single point with band energies (12 atoms, 240 k-points, bands at 152 k-points, spin-polarised): 93 s on 16 vCPUs (Intel Xeon).", "Together these used 7.7 vCPU-hours."]}}